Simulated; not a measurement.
{"formula": "ZrNi9In2", "space_group": "R-3m", "property": "vacancy", "of": {"defect": "In vacancy", "charge": 0}, "method": {"name": "r²SCAN supercell, relaxed in a fixed cell", "program": "dft", "known_error": "In 25 pure metals the vacancy's energy was 0.3 eV from the measured one on average and up to 1.1 eV off; no alloy or metallic compound was checked, and of magnetic compounds only two oxides, whose O vacancies were 0.3 and 0.9 eV too high."}, "notes": ["It is in a ferromagnetic supercell of 48 atoms that repeats every 9.6 Å.", "In the compound the chemical potential of In is at most its element's, and wherever it is lower, the vacancy costs less by as much."], "caution": "The crystal's structure or ground state is in some doubt; see the notes after the results.", "values": {"formation_energy_with_its_atom_put_in_its_element_eV": 1.74, "the_same_with_no_atom_moved_eV": 2.12, "element_as": "tetragonal In (space group I4/mmm)", "change_of_net_moment_muB": 0.8}, "structure": {"cell": {"a": 4.794, "c": 23.424}, "sites": [["Zr", "3a", 0, 0, 0], ["Ni", "3b", 0, 0, 0.5], ["Ni", "6c", 0, 0, 0.334], ["Ni", "18h", 0.1653, 0.8347, 0.2506], ["In", "6c", 0, 0, 0.1393]], "relaxed_in": "r²SCAN", "starting_structure": "a calculated one from the Alexandria database"}, "ground_state": {"method": "r²SCAN", "program": "dft", "energy_above_hull_meV_per_atom": 49, "magnetic_order": "ferromagnetic"}, "notes_on_the_results": {"notes": ["Relaxing moves the nearest atoms: 12 Ni by 0.02 Å outwards on average; 3 In by 0.31 Å inwards; 1 Zr by 0.06 Å inwards.", "A learned potential (PET-OMat) gave DFT its first guess, and found no other low minimum by pushing the atoms around this vacancy. From the undistorted crystal, DFT reached the same energy.", "The remaining notes are on the crystal's structure and ground state.", "DFT often gives a metal weak moments that the real one lacks, so this one's may not be real."]}, "run_times": {"this_property": ["The learned potential PET-OMat, relaxations of a supercell with a vacancy (47 atoms, 1 defect position): 31 s on 16 vCPUs (Intel Xeon).", "r²SCAN relaxation in a fixed cell, 3 runs (3×3×3 k-mesh, spin-polarised): from 59 s (47 atoms, 5 steps) to 83 s (48 atoms, 5 steps) on 16 vCPUs (AMD EPYC), summing to 3.5 min.", "r²SCAN single point, 3 runs (spin-polarised): from 19 s (12 atoms, 864 k-points) to 2.6 min (47 atoms, 6×6×6 k-mesh) on 16 vCPUs (AMD EPYC), summing to 3.6 min.", "r²SCAN single point (12 atoms, 108 k-points, spin-polarised): 11 s on 4 vCPUs (Intel Xeon).", "Together these used 2.0 vCPU-hours.", "Its runs, timed or not, include those on the perfect crystal, but not any shared ones behind its element's energy."]}}